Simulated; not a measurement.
{"material": "amorphous Nd₀.₅Zr₀.₅O₁.₅N₀.₁₇ on GaN", "family": "amorphous insulators on GaN and silicon carbide", "design": {"channel": "GaN", "host": "Nd", "guest": "Zr", "share": 0.5, "nitrogen": 0.1}, "what": "one periodic stack of amorphous Nd₀.₅Zr₀.₅O₁.₅N₀.₁₇ and GaN(0001), with two interfaces", "formula": "Ga120Nd19Zr19H18N127O65", "method": "Quenched from the melt with the learned potential PET-MAD, and partly relaxed in r²SCAN (our DFT code) with the channel's inner planes held. The barriers use this stack's line-up, HSE06 edges for the channel, and dielectric-dependent PBE0 edges for the vibrating glass. The channel is two mirrored halves, whose backs are capped with hydrogen and face each other across a gap.", "check_against_measurements": {"summary": "Barriers for holes were compared with 18 photoemission values from three groups, mostly of simple oxides on GaN. A change of insulator within one group's values was 0.63 eV off, against 1.03 eV for predicting no change, but among the metal oxides alone it was hardly better than predicting no change. Barriers for electrons failed the same check (1.6 eV off, no better than no change), and oxynitrides, the interface's own dipole and the other properties are unchecked.", "properties": {"barrier for holes": {"bar": "missed, with an error in a change of 0.63 eV, where 0.5 was allowed and predicting no change gives 1.03", "least_change_taken_as_resolved": "0.65 eV"}}, "failed": {"barrier for electrons": "an error in a change of 1.63 eV, against a bar of 0.50 and 1.60 for predicting no change"}}, "known_limit": "Against 12 measured cases on GaN and SiC, ten of this method's conduction edges were within about 0.8 eV, as often high as low. MgO's was about 3 eV too low, and that of an oxide of Al and Ti 1.5 eV too high. So a change in the barrier for electrons between insulators was no better than predicting none. Where our DFT code holds a lanthanide's 4f shell in the core, it uses pslibrary's PAW files with an added f projector. That projector was set by agreement with VASP, so a repeat in VASP isn't wholly independent.", "caveats": ["The learned potential treated Nd as La. DFT has Nd with its 4f shell in the core, so the edges leave out any 4f levels.", "By our own rule, a cell is partly crystallised if its cations' strongest Bragg peak is over half a perfect crystal's. Glassy ones have 0.15 to 0.4 of it, and some lie between.", "The hybrid's gaps of these glasses can miss those of real films by about 2 eV either way. Silica's is 9.9 eV against a measured 8.9 (Afanas'ev and Stesmans, 2000), and MgO's barriers on GaN are 2.3 eV for holes and 0.1 for electrons, against a measured 1.2 and 2.8 (Supardan and colleagues, 2019)."], "against_photoemission": "This very pair wasn't compared. In the check's ZrO₂ on GaN, the insulator's conduction edge over the channel's valence edge is 0.32 eV below one group's measured value, and the barrier for holes is 0.75 eV above one group's measured value. Nitrogen moves the valence edge, and this design may miss by another amount.", "quench_ps": 13.8, "partly_crystallised": false, "strongest_bragg_peak_of_the_cations": 0.349, "barriers_ev": {"electrons": 1.751, "holes": -0.054}, "r2scan_gap_at_one_k_point_ev": 1.634, "largest_force_left_ev_angstrom": 0.114, "structure_from_learned_potential": {"lattice_angstrom": [[9.567, 5.524, 0.0], [-9.567, 5.524, 0.0], [0.0, 0.0, 46.099]], "sites_fractional": [["Ga", 0.0037, 0.5033, 0.6115], ["Ga", 0.1822, 0.8354, 0.608], ["Ga", 0.0046, 0.9989, 0.6121], ["Ga", 0.1642, 0.331, 0.6101], ["Ga", 0.3351, 0.664, 0.6118], ["Ga", 0.3382, 0.1676, 0.611], ["Ga", 0.5014, 0.498, 0.5991], ["Ga", 0.6627, 0.8265, 0.6092], ["Ga", 0.5033, 0.9975, 0.6104], ["Ga", 0.6722, 0.3329, 0.6052], ["Ga", 0.8391, 0.6697, 0.6067], ["Ga", 0.8355, 0.1671, 0.6008], ["N", 0.1709, 0.6633, 0.5948], ["N", 0.3434, 0.007, 0.5947], ["N", 0.1686, 0.1661, 0.5965], ["N", 0.3322, 0.4966, 0.595], ["N", 0.4994, 0.8298, 0.5953], ["N", 0.5027, 0.3313, 0.5938], ["N", 0.67, 0.666, 0.5933], ["N", 0.835, 0.9969, 0.5965], ["N", 0.6668, 0.1622, 0.5934], ["N", 0.8388, 0.5024, 0.5939], ["N", 0.0093, 0.837, 0.5958], ["N", 0.0016, 0.3357, 0.5946], ["Ga", 0.1673, 0.6661, 0.5528], ["Ga", 0.3348, 0.001, 0.5526], ["Ga", 0.167, 0.1665, 0.5536], ["Ga", 0.3306, 0.5004, 0.5517], ["Ga", 0.4992, 0.8328, 0.553], ["Ga", 0.4991, 0.3304, 0.5509], ["Ga", 0.669, 0.6685, 0.5507], ["Ga", 0.8342, 0.9978, 0.5522], ["Ga", 0.6644, 0.1648, 0.5509], ["Ga", 0.8353, 0.5009, 0.552], ["Ga", 0.0027, 0.8349, 0.5528], ["Ga", 0.002, 0.3363, 0.5517], ["N", 0.0, 0.5, 0.5384], ["N", 0.1667, 0.8333, 0.5384], ["N", 0.0, 0.0, 0.5384], ["N", 0.1667, 0.3333, 0.5384], ["N", 0.3333, 0.6667, 0.5384], ["N", 0.3333, 0.1667, 0.5384], ["N", 0.5, 0.5, 0.5384], ["N", 0.6667, 0.8333, 0.5384], ["N", 0.5, 0.0, 0.5384], ["N", 0.6667, 0.3333, 0.5384], ["N", 0.8333, 0.6667, 0.5384], ["N", 0.8333, 0.1667, 0.5384], ["Ga", 0.0, 0.5, 0.496], ["Ga", 0.1667, 0.8333, 0.496], ["Ga", 0.0, 0.0, 0.496], ["Ga", 0.1667, 0.3333, 0.496], ["Ga", 0.3333, 0.6667, 0.496], ["Ga", 0.3333, 0.1667, 0.496], ["Ga", 0.5, 0.5, 0.496], ["Ga", 0.6667, 0.8333, 0.496], ["Ga", 0.5, 0.0, 0.496], ["Ga", 0.6667, 0.3333, 0.496], ["Ga", 0.8333, 0.6667, 0.496], ["Ga", 0.8333, 0.1667, 0.496], ["N", 0.1667, 0.6667, 0.4821], ["N", 0.3333, 1.0, 0.4821], ["N", 0.1667, 0.1667, 0.4821], ["N", 0.3333, 0.5, 0.4821], ["N", 0.5, 0.8333, 0.4821], ["N", 0.5, 0.3333, 0.4821], ["N", 0.6667, 0.6667, 0.4821], ["N", 0.8333, 1.0, 0.4821], ["N", 0.6667, 0.1667, 0.4821], ["N", 0.8333, 0.5, 0.4821], ["N", 0.0, 0.8333, 0.4821], ["N", 1.0, 0.3333, 0.4821], ["Ga", 0.1667, 0.6667, 0.4396], ["Ga", 0.3333, 1.0, 0.4396], ["Ga", 0.1667, 0.1667, 0.4396], ["Ga", 0.3333, 0.5, 0.4396], ["Ga", 0.5, 0.8333, 0.4396], ["Ga", 0.5, 0.3333, 0.4396], ["Ga", 0.6667, 0.6667, 0.4396], ["Ga", 0.8333, 1.0, 0.4396], ["Ga", 0.6667, 0.1667, 0.4396], ["Ga", 0.8333, 0.5, 0.4396], ["Ga", 0.0, 0.8333, 0.4396], ["Ga", 1.0, 0.3333, 0.4396], ["N", 0.0, 0.5, 0.4257], ["N", 0.1667, 0.8333, 0.4257], ["N", 0.0, 0.0, 0.4257], ["N", 0.1667, 0.3333, 0.4257], ["N", 0.3333, 0.6667, 0.4257], ["N", 0.3333, 0.1667, 0.4257], ["N", 0.5, 0.5, 0.4257], ["N", 0.6667, 0.8333, 0.4257], ["N", 0.5, 0.0, 0.4257], ["N", 0.6667, 0.3333, 0.4257], ["N", 0.8333, 0.6667, 0.4257], ["N", 0.8333, 0.1667, 0.4257], ["Ga", 0.0, 0.5, 0.3833], ["Ga", 0.1667, 0.8333, 0.3833], ["Ga", 0.0, 0.0, 0.3833], ["Ga", 0.1667, 0.3333, 0.3833], ["Ga", 0.3333, 0.6667, 0.3833], ["Ga", 0.3333, 0.1667, 0.3833], ["Ga", 0.5, 0.5, 0.3833], ["Ga", 0.6667, 0.8333, 0.3833], ["Ga", 0.5, 0.0, 0.3833], ["Ga", 0.6667, 0.3333, 0.3833], ["Ga", 0.8333, 0.6667, 0.3833], ["Ga", 0.8333, 0.1667, 0.3833], ["N", 0.1667, 0.6667, 0.3694], ["N", 0.3333, 1.0, 0.3694], ["N", 0.1667, 0.1667, 0.3694], ["N", 0.3333, 0.5, 0.3694], ["N", 0.5, 0.8333, 0.3694], ["N", 0.5, 0.3333, 0.3694], ["N", 0.6667, 0.6667, 0.3694], ["N", 0.8333, 1.0, 0.3694], ["N", 0.6667, 0.1667, 0.3694], ["N", 0.8333, 0.5, 0.3694], ["N", 0.0, 0.8333, 0.3694], ["N", 1.0, 0.3333, 0.3694], ["H", 0.3333, 1.0, 0.3473], ["H", 0.1667, 0.1667, 0.3473], ["H", 0.3333, 0.5, 0.3473], ["H", 0.5, 0.8333, 0.3473], ["H", 0.6667, 0.6667, 0.3473], ["H", 0.6667, 0.1667, 0.3473], ["H", 0.8333, 0.5, 0.3473], ["H", 0.0, 0.8333, 0.3473], ["H", 1.0, 0.3333, 0.3473], ["Ga", 0.9935, 0.4893, 0.0003], ["Ga", 0.1654, 0.8331, 0.9982], ["Ga", 0.9976, 0.9945, 0.999], ["Ga", 0.1685, 0.3372, 0.9986], ["Ga", 0.3363, 0.6759, 0.9977], ["Ga", 0.3353, 0.1704, 0.9963], ["Ga", 0.4985, 0.5043, 0.9971], ["Ga", 0.6703, 0.8348, 0.0097], ["Ga", 0.5046, 0.0046, 0.0098], ["Ga", 0.664, 0.3346, 0.9984], ["Ga", 0.8386, 0.6668, 0.0002], ["Ga", 0.833, 0.1625, 0.0006], ["N", 0.1634, 0.6639, 0.0121], ["N", 0.3342, 0.0018, 0.0128], ["N", 0.1679, 0.166, 0.0119], ["N", 0.3347, 0.5077, 0.0128], ["N", 0.5024, 0.8356, 0.0157], ["N", 0.4984, 0.3358, 0.0125], ["N", 0.6688, 0.6665, 0.014], ["N", 0.8363, 0.0009, 0.0158], ["N", 0.6696, 0.1726, 0.0151], ["N", 0.8298, 0.4963, 0.014], ["N", 0.0035, 0.8336, 0.0144], ["N", 0.9992, 0.3278, 0.0144], ["Ga", 0.1659, 0.666, 0.0553], ["Ga", 0.33, 0.0006, 0.0567], ["Ga", 0.1673, 0.1672, 0.055], ["Ga", 0.3336, 0.5007, 0.0553], ["Ga", 0.4981, 0.831, 0.0588], ["Ga", 0.4995, 0.3334, 0.0552], ["Ga", 0.6668, 0.6632, 0.0571], ["Ga", 0.8367, 0.0026, 0.0579], ["Ga", 0.6699, 0.1707, 0.0576], ["Ga", 0.8329, 0.4991, 0.0562], ["Ga", 0.0006, 0.8335, 0.0562], ["Ga", 0.0012, 0.3333, 0.0564], ["N", 0.0, 0.5, 0.0702], ["N", 0.1667, 0.8333, 0.0702], ["N", 0.0, 0.0, 0.0702], ["N", 0.1667, 0.3333, 0.0702], ["N", 0.3333, 0.6667, 0.0702], ["N", 0.3333, 0.1667, 0.0702], ["N", 0.5, 0.5, 0.0702], ["N", 0.6667, 0.8333, 0.0702], ["N", 0.5, 0.0, 0.0702], ["N", 0.6667, 0.3333, 0.0702], ["N", 0.8333, 0.6667, 0.0702], ["N", 0.8333, 0.1667, 0.0702], ["Ga", 0.0, 0.5, 0.1127], ["Ga", 0.1667, 0.8333, 0.1127], ["Ga", 0.0, 0.0, 0.1127], ["Ga", 0.1667, 0.3333, 0.1127], ["Ga", 0.3333, 0.6667, 0.1127], ["Ga", 0.3333, 0.1667, 0.1127], ["Ga", 0.5, 0.5, 0.1127], ["Ga", 0.6667, 0.8333, 0.1127], ["Ga", 0.5, 0.0, 0.1127], ["Ga", 0.6667, 0.3333, 0.1127], ["Ga", 0.8333, 0.6667, 0.1127], ["Ga", 0.8333, 0.1667, 0.1127], ["N", 0.1667, 0.6667, 0.1266], ["N", 0.3333, 1.0, 0.1266], ["N", 0.1667, 0.1667, 0.1266], ["N", 0.3333, 0.5, 0.1266], ["N", 0.5, 0.8333, 0.1266], ["N", 0.5, 0.3333, 0.1266], ["N", 0.6667, 0.6667, 0.1266], ["N", 0.8333, 1.0, 0.1266], ["N", 0.6667, 0.1667, 0.1266], ["N", 0.8333, 0.5, 0.1266], ["N", 0.0, 0.8333, 0.1266], ["N", 1.0, 0.3333, 0.1266], ["Ga", 0.1667, 0.6667, 0.169], ["Ga", 0.3333, 1.0, 0.169], ["Ga", 0.1667, 0.1667, 0.169], ["Ga", 0.3333, 0.5, 0.169], ["Ga", 0.5, 0.8333, 0.169], ["Ga", 0.5, 0.3333, 0.169], ["Ga", 0.6667, 0.6667, 0.169], ["Ga", 0.8333, 1.0, 0.169], ["Ga", 0.6667, 0.1667, 0.169], ["Ga", 0.8333, 0.5, 0.169], ["Ga", 0.0, 0.8333, 0.169], ["Ga", 1.0, 0.3333, 0.169], ["N", 0.0, 0.5, 0.1829], ["N", 0.1667, 0.8333, 0.1829], ["N", 0.0, 0.0, 0.1829], ["N", 0.1667, 0.3333, 0.1829], ["N", 0.3333, 0.6667, 0.1829], ["N", 0.3333, 0.1667, 0.1829], ["N", 0.5, 0.5, 0.1829], ["N", 0.6667, 0.8333, 0.1829], ["N", 0.5, 0.0, 0.1829], ["N", 0.6667, 0.3333, 0.1829], ["N", 0.8333, 0.6667, 0.1829], ["N", 0.8333, 0.1667, 0.1829], ["Ga", 0.0, 0.5, 0.2254], ["Ga", 0.1667, 0.8333, 0.2254], ["Ga", 0.0, 0.0, 0.2254], ["Ga", 0.1667, 0.3333, 0.2254], ["Ga", 0.3333, 0.6667, 0.2254], ["Ga", 0.3333, 0.1667, 0.2254], ["Ga", 0.5, 0.5, 0.2254], ["Ga", 0.6667, 0.8333, 0.2254], ["Ga", 0.5, 0.0, 0.2254], ["Ga", 0.6667, 0.3333, 0.2254], ["Ga", 0.8333, 0.6667, 0.2254], ["Ga", 0.8333, 0.1667, 0.2254], ["N", 0.1667, 0.6667, 0.2392], ["N", 0.3333, 1.0, 0.2392], ["N", 0.1667, 0.1667, 0.2392], ["N", 0.3333, 0.5, 0.2392], ["N", 0.5, 0.8333, 0.2392], ["N", 0.5, 0.3333, 0.2392], ["N", 0.6667, 0.6667, 0.2392], ["N", 0.8333, 1.0, 0.2392], ["N", 0.6667, 0.1667, 0.2392], ["N", 0.8333, 0.5, 0.2392], ["N", 0.0, 0.8333, 0.2392], ["N", 1.0, 0.3333, 0.2392], ["H", 0.3333, 1.0, 0.2614], ["H", 0.1667, 0.1667, 0.2614], ["H", 0.3333, 0.5, 0.2614], ["H", 0.5, 0.8333, 0.2614], ["H", 0.6667, 0.6667, 0.2614], ["H", 0.6667, 0.1667, 0.2614], ["H", 0.8333, 0.5, 0.2614], ["H", 0.0, 0.8333, 0.2614], ["H", 1.0, 0.3333, 0.2614], ["O", 0.861, 0.4224, 0.9029], ["O", 0.3064, 0.8574, 0.7582], ["Zr", 0.8647, 0.2495, 0.7238], ["O", 0.7662, 0.7457, 0.8584], ["Zr", 0.7738, 0.0605, 0.8849], ["N", 0.6896, 0.2829, 0.7349], ["O", 0.3518, 0.1701, 0.9557], ["O", 0.8386, 0.6694, 0.647], ["O", 0.1415, 0.3332, 0.6495], ["O", 0.3316, 0.9326, 0.8259], ["Zr", 0.974, 0.9831, 0.7439], ["Zr", 0.6162, 0.1523, 0.7709], ["O", 0.3299, 0.6186, 0.7727], ["N", 0.3616, 0.682, 0.8349], ["Zr", 0.0036, 0.3805, 0.8762], ["O", 0.766, 0.1683, 0.6879], ["O", 0.8945, 0.5441, 0.7651], ["Zr", 0.2871, 0.0236, 0.7391], ["N", 0.0026, 0.5111, 0.6523], ["Nd", 0.6074, 0.7661, 0.7575], ["O", 0.7846, 0.126, 0.9628], ["O", 0.3441, 0.9307, 0.8916], ["Nd", 0.8788, 0.128, 0.8063], ["O", 0.7827, 0.5635, 0.8174], ["O", 0.9395, 0.9868, 0.8321], ["O", 0.0023, 0.9944, 0.6524], ["Nd", 0.5215, 0.597, 0.6794], ["O", 0.7925, 0.8459, 0.7207], ["N", 0.849, 0.2078, 0.8545], ["Nd", 0.7532, 0.5138, 0.8711], ["O", 0.833, 0.8779, 0.7781], ["Nd", 0.5361, 0.4288, 0.8024], ["Zr", 0.9824, 0.9116, 0.8708], ["O", 0.309, 0.3798, 0.7974], ["Nd", 0.0606, 0.8087, 0.6758], ["O", 0.6025, 0.5419, 0.7549], ["O", 0.9852, 0.7491, 0.8911], ["Zr", 0.5445, 0.7098, 0.8552], ["Nd", 0.3231, 0.5543, 0.928], ["O", 0.3088, 0.2144, 0.7275], ["Zr", 0.5108, 0.37, 0.9337], ["O", 0.2049, 0.6946, 0.6973], ["Zr", 0.3913, 0.8305, 0.6765], ["O", 0.1118, 0.932, 0.7658], ["O", 0.3313, 0.3509, 0.911], ["Zr", 0.1609, 0.5044, 0.6755], ["O", 0.5048, 0.2776, 0.889], ["O", 0.5295, 0.9954, 0.6502], ["O", 0.0246, 0.3738, 0.7966], ["Nd", 0.2274, 0.3548, 0.7478], ["O", 0.1341, 0.6426, 0.8027], ["O", 0.9674, 0.5127, 0.8492], ["O", 0.6473, 0.1097, 0.9088], ["Zr", 0.9193, 0.484, 0.8049], ["Nd", 0.5466, 0.1949, 0.6826], ["Nd", 0.1185, 0.6419, 0.7451], ["O", 0.9584, 0.9724, 0.9607], ["O", 0.0595, 0.4232, 0.7211], ["Nd", 0.195, 0.0494, 0.8095], ["O", 0.1706, 0.3474, 0.9592], ["O", 0.6877, 0.3235, 0.6441], ["O", 0.5294, 0.7998, 0.7014], ["Zr", 0.2298, 0.4946, 0.8146], ["O", 0.9123, 0.5974, 0.7065], ["O", 0.4976, 0.4908, 0.8523], ["Nd", 0.5064, 0.0913, 0.8597], ["O", 0.4242, 0.1384, 0.7734], ["Zr", 0.3635, 0.8092, 0.797], ["O", 0.8512, 0.6698, 0.961], ["Nd", 0.0972, 0.1495, 0.9311], ["O", 0.5251, 0.6941, 0.8989], ["O", 0.3029, 0.4464, 0.6989], ["O", 0.6169, 0.6905, 0.8092], ["Zr", 0.8142, 0.5003, 0.6666], ["Nd", 0.1781, 0.7399, 0.8587], ["O", 0.5659, 0.9474, 0.7874], ["O", 0.2347, 0.8514, 0.6464], ["O", 0.1525, 0.5781, 0.8985], ["Nd", 0.4028, 0.9744, 0.9373], ["O", 0.3733, 0.7434, 0.9599], ["Nd", 0.1925, 0.193, 0.6806], ["O", 0.6582, 0.7905, 0.6478], ["Zr", 0.7294, 0.4881, 0.732], ["O", 0.6204, 0.9241, 0.8581], ["O", 0.6809, 0.5376, 0.914], ["O", 0.3998, 0.2166, 0.8348], ["Zr", 0.3455, 0.3041, 0.8689], ["O", 0.1035, 0.9643, 0.7118], ["O", 0.8753, 0.958, 0.9009], ["O", 0.6451, 0.3058, 0.9574], ["Zr", 0.828, 0.7707, 0.8152], ["O", 0.0651, 0.1464, 0.7736], ["N", 0.3428, 0.6463, 0.6526], ["Zr", 0.8037, 0.2784, 0.9366], ["O", 0.9525, 0.4455, 0.9613], ["O", 0.0371, 0.8273, 0.8338], ["Nd", 0.7211, 0.7402, 0.934], ["O", 0.7204, 0.2839, 0.8024], ["O", 0.3601, 0.1937, 0.6503], ["Nd", 0.0158, 0.6472, 0.9329], ["O", 0.3713, 0.9851, 0.703], ["O", 0.1849, 0.8489, 0.9585], ["O", 0.1643, 0.0983, 0.8762], ["N", 0.6346, 0.4507, 0.6922], ["O", 0.9856, 0.1396, 0.715], ["N", 0.5112, 0.5272, 0.9569], ["Nd", 0.7818, 0.9673, 0.68], ["O", 0.1792, 0.3811, 0.8547], ["O", 0.7853, 0.1179, 0.7574], ["O", 0.9478, 0.2383, 0.9107]]}, "structure_after_r2scan": {"lattice_angstrom": [[9.567, 5.524, 0.0], [-9.567, 5.524, 0.0], [0.0, 0.0, 46.099]], "sites_fractional": [["Ga", 0.0008, 0.501, 0.612], ["Ga", 0.1781, 0.8339, 0.609], ["Ga", 0.0022, 0.9976, 0.6131], ["Ga", 0.1625, 0.3297, 0.6107], ["Ga", 0.3325, 0.6635, 0.6129], ["Ga", 0.3354, 0.1659, 0.6123], ["Ga", 0.5003, 0.4973, 0.6005], ["Ga", 0.6602, 0.8243, 0.6105], ["Ga", 0.5004, 0.9964, 0.611], ["Ga", 0.6699, 0.3313, 0.6061], ["Ga", 0.8382, 0.669, 0.607], ["Ga", 0.8343, 0.1662, 0.6021], ["N", 0.1687, 0.6628, 0.5952], ["N", 0.3405, 0.0054, 0.5952], ["N", 0.1667, 0.1646, 0.5968], ["N", 0.3313, 0.4963, 0.5954], ["N", 0.4981, 0.8291, 0.5957], ["N", 0.5001, 0.3297, 0.5944], ["N", 0.6689, 0.6652, 0.5937], ["N", 0.8327, 0.9953, 0.5969], ["N", 0.6653, 0.1611, 0.5939], ["N", 0.8361, 0.5008, 0.594], ["N", 0.0073, 0.8368, 0.5957], ["N", 0.0002, 0.3342, 0.5946], ["Ga", 0.1671, 0.6661, 0.5534], ["Ga", 0.3346, 0.001, 0.5532], ["Ga", 0.1668, 0.1661, 0.5541], ["Ga", 0.3305, 0.5003, 0.5524], ["Ga", 0.4988, 0.8325, 0.5536], ["Ga", 0.499, 0.3303, 0.5517], ["Ga", 0.6687, 0.6683, 0.5513], ["Ga", 0.8338, 0.9976, 0.5528], ["Ga", 0.6645, 0.1646, 0.5516], ["Ga", 0.8353, 0.5008, 0.5523], ["Ga", 0.0027, 0.8351, 0.5532], ["Ga", 0.0017, 0.3359, 0.5522], ["N", 0.0, 0.5, 0.5384], ["N", 0.1667, 0.8333, 0.5384], ["N", 0.0, 0.0, 0.5384], ["N", 0.1667, 0.3333, 0.5384], ["N", 0.3333, 0.6667, 0.5384], ["N", 0.3333, 0.1667, 0.5384], ["N", 0.5, 0.5, 0.5384], ["N", 0.6667, 0.8333, 0.5384], ["N", 0.5, 0.0, 0.5384], ["N", 0.6667, 0.3333, 0.5384], ["N", 0.8333, 0.6667, 0.5384], ["N", 0.8333, 0.1667, 0.5384], ["Ga", 0.0, 0.5, 0.496], ["Ga", 0.1667, 0.8333, 0.496], ["Ga", 0.0, 0.0, 0.496], ["Ga", 0.1667, 0.3333, 0.496], ["Ga", 0.3333, 0.6667, 0.496], ["Ga", 0.3333, 0.1667, 0.496], ["Ga", 0.5, 0.5, 0.496], ["Ga", 0.6667, 0.8333, 0.496], ["Ga", 0.5, 0.0, 0.496], ["Ga", 0.6667, 0.3333, 0.496], ["Ga", 0.8333, 0.6667, 0.496], ["Ga", 0.8333, 0.1667, 0.496], ["N", 0.1667, 0.6667, 0.4821], ["N", 0.3333, 1.0, 0.4821], ["N", 0.1667, 0.1667, 0.4821], ["N", 0.3333, 0.5, 0.4821], ["N", 0.5, 0.8333, 0.4821], ["N", 0.5, 0.3333, 0.4821], ["N", 0.6667, 0.6667, 0.4821], ["N", 0.8333, 1.0, 0.4821], ["N", 0.6667, 0.1667, 0.4821], ["N", 0.8333, 0.5, 0.4821], ["N", 0.0, 0.8333, 0.4821], ["N", 1.0, 0.3333, 0.4821], ["Ga", 0.1667, 0.6667, 0.4396], ["Ga", 0.3333, 1.0, 0.4396], ["Ga", 0.1667, 0.1667, 0.4396], ["Ga", 0.3333, 0.5, 0.4396], ["Ga", 0.5, 0.8333, 0.4396], ["Ga", 0.5, 0.3333, 0.4396], ["Ga", 0.6667, 0.6667, 0.4396], ["Ga", 0.8333, 1.0, 0.4396], ["Ga", 0.6667, 0.1667, 0.4396], ["Ga", 0.8333, 0.5, 0.4396], ["Ga", 0.0, 0.8333, 0.4396], ["Ga", 1.0, 0.3333, 0.4396], ["N", 0.0, 0.5, 0.4257], ["N", 0.1667, 0.8333, 0.4257], ["N", 0.0, 0.0, 0.4257], ["N", 0.1667, 0.3333, 0.4257], ["N", 0.3333, 0.6667, 0.4257], ["N", 0.3333, 0.1667, 0.4257], ["N", 0.5, 0.5, 0.4257], ["N", 0.6667, 0.8333, 0.4257], ["N", 0.5, 0.0, 0.4257], ["N", 0.6667, 0.3333, 0.4257], ["N", 0.8333, 0.6667, 0.4257], ["N", 0.8333, 0.1667, 0.4257], ["Ga", 0.0, 0.5, 0.3833], ["Ga", 0.1667, 0.8333, 0.3833], ["Ga", 0.0, 0.0, 0.3833], ["Ga", 0.1667, 0.3333, 0.3833], ["Ga", 0.3333, 0.6667, 0.3833], ["Ga", 0.3333, 0.1667, 0.3833], ["Ga", 0.5, 0.5, 0.3833], ["Ga", 0.6667, 0.8333, 0.3833], ["Ga", 0.5, 0.0, 0.3833], ["Ga", 0.6667, 0.3333, 0.3833], ["Ga", 0.8333, 0.6667, 0.3833], ["Ga", 0.8333, 0.1667, 0.3833], ["N", 0.1667, 0.6667, 0.3694], ["N", 0.3333, 1.0, 0.3694], ["N", 0.1667, 0.1667, 0.3694], ["N", 0.3333, 0.5, 0.3694], ["N", 0.5, 0.8333, 0.3694], ["N", 0.5, 0.3333, 0.3694], ["N", 0.6667, 0.6667, 0.3694], ["N", 0.8333, 1.0, 0.3694], ["N", 0.6667, 0.1667, 0.3694], ["N", 0.8333, 0.5, 0.3694], ["N", 0.0, 0.8333, 0.3694], ["N", 1.0, 0.3333, 0.3694], ["H", 0.3333, 1.0, 0.3473], ["H", 0.1667, 0.1667, 0.3473], ["H", 0.3333, 0.5, 0.3473], ["H", 0.5, 0.8333, 0.3473], ["H", 0.6667, 0.6667, 0.3473], ["H", 0.6667, 0.1667, 0.3473], ["H", 0.8333, 0.5, 0.3473], ["H", 0.0, 0.8333, 0.3473], ["H", 1.0, 0.3333, 0.3473], ["Ga", 0.9916, 0.4907, 0.9994], ["Ga", 0.1631, 0.8323, 0.9976], ["Ga", 0.9987, 0.9984, 0.9982], ["Ga", 0.1673, 0.339, 0.998], ["Ga", 0.3352, 0.6774, 0.9972], ["Ga", 0.3337, 0.1705, 0.996], ["Ga", 0.4971, 0.5066, 0.9962], ["Ga", 0.6699, 0.8365, 0.0084], ["Ga", 0.5039, 0.0054, 0.0086], ["Ga", 0.6622, 0.3369, 0.998], ["Ga", 0.8368, 0.6689, 0.9985], ["Ga", 0.8314, 0.1649, 0.0002], ["N", 0.1622, 0.6644, 0.0121], ["N", 0.3328, 0.0015, 0.0125], ["N", 0.1682, 0.1689, 0.0119], ["N", 0.3337, 0.5093, 0.0127], ["N", 0.5019, 0.8367, 0.0155], ["N", 0.4967, 0.3371, 0.0123], ["N", 0.6681, 0.6681, 0.0136], ["N", 0.8356, 0.0027, 0.0153], ["N", 0.6677, 0.1742, 0.0149], ["N", 0.8289, 0.4991, 0.0136], ["N", 0.0019, 0.8351, 0.0138], ["N", 0.9978, 0.3298, 0.0141], ["Ga", 0.1655, 0.6658, 0.055], ["Ga", 0.3299, 0.0005, 0.0562], ["Ga", 0.1673, 0.1676, 0.0547], ["Ga", 0.3333, 0.5009, 0.0549], ["Ga", 0.4982, 0.8314, 0.0583], ["Ga", 0.4992, 0.3337, 0.0548], ["Ga", 0.6668, 0.6636, 0.0565], ["Ga", 0.8364, 0.0026, 0.0573], ["Ga", 0.6694, 0.1707, 0.0572], ["Ga", 0.8328, 0.4998, 0.0556], ["Ga", 0.0, 0.8335, 0.0556], ["Ga", 0.001, 0.3336, 0.0559], ["N", 0.0, 0.5, 0.0702], ["N", 0.1667, 0.8333, 0.0702], ["N", 0.0, 0.0, 0.0702], ["N", 0.1667, 0.3333, 0.0702], ["N", 0.3333, 0.6667, 0.0702], ["N", 0.3333, 0.1667, 0.0702], ["N", 0.5, 0.5, 0.0702], ["N", 0.6667, 0.8333, 0.0702], ["N", 0.5, 0.0, 0.0702], ["N", 0.6667, 0.3333, 0.0702], ["N", 0.8333, 0.6667, 0.0702], ["N", 0.8333, 0.1667, 0.0702], ["Ga", 0.0, 0.5, 0.1127], ["Ga", 0.1667, 0.8333, 0.1127], ["Ga", 0.0, 0.0, 0.1127], ["Ga", 0.1667, 0.3333, 0.1127], ["Ga", 0.3333, 0.6667, 0.1127], ["Ga", 0.3333, 0.1667, 0.1127], ["Ga", 0.5, 0.5, 0.1127], ["Ga", 0.6667, 0.8333, 0.1127], ["Ga", 0.5, 0.0, 0.1127], ["Ga", 0.6667, 0.3333, 0.1127], ["Ga", 0.8333, 0.6667, 0.1127], ["Ga", 0.8333, 0.1667, 0.1127], ["N", 0.1667, 0.6667, 0.1266], ["N", 0.3333, 1.0, 0.1266], ["N", 0.1667, 0.1667, 0.1266], ["N", 0.3333, 0.5, 0.1266], ["N", 0.5, 0.8333, 0.1266], ["N", 0.5, 0.3333, 0.1266], ["N", 0.6667, 0.6667, 0.1266], ["N", 0.8333, 1.0, 0.1266], ["N", 0.6667, 0.1667, 0.1266], ["N", 0.8333, 0.5, 0.1266], ["N", 0.0, 0.8333, 0.1266], ["N", 1.0, 0.3333, 0.1266], ["Ga", 0.1667, 0.6667, 0.169], ["Ga", 0.3333, 1.0, 0.169], ["Ga", 0.1667, 0.1667, 0.169], ["Ga", 0.3333, 0.5, 0.169], ["Ga", 0.5, 0.8333, 0.169], ["Ga", 0.5, 0.3333, 0.169], ["Ga", 0.6667, 0.6667, 0.169], ["Ga", 0.8333, 1.0, 0.169], ["Ga", 0.6667, 0.1667, 0.169], ["Ga", 0.8333, 0.5, 0.169], ["Ga", 0.0, 0.8333, 0.169], ["Ga", 1.0, 0.3333, 0.169], ["N", 0.0, 0.5, 0.1829], ["N", 0.1667, 0.8333, 0.1829], ["N", 0.0, 0.0, 0.1829], ["N", 0.1667, 0.3333, 0.1829], ["N", 0.3333, 0.6667, 0.1829], ["N", 0.3333, 0.1667, 0.1829], ["N", 0.5, 0.5, 0.1829], ["N", 0.6667, 0.8333, 0.1829], ["N", 0.5, 0.0, 0.1829], ["N", 0.6667, 0.3333, 0.1829], ["N", 0.8333, 0.6667, 0.1829], ["N", 0.8333, 0.1667, 0.1829], ["Ga", 0.0, 0.5, 0.2254], ["Ga", 0.1667, 0.8333, 0.2254], ["Ga", 0.0, 0.0, 0.2254], ["Ga", 0.1667, 0.3333, 0.2254], ["Ga", 0.3333, 0.6667, 0.2254], ["Ga", 0.3333, 0.1667, 0.2254], ["Ga", 0.5, 0.5, 0.2254], ["Ga", 0.6667, 0.8333, 0.2254], ["Ga", 0.5, 0.0, 0.2254], ["Ga", 0.6667, 0.3333, 0.2254], ["Ga", 0.8333, 0.6667, 0.2254], ["Ga", 0.8333, 0.1667, 0.2254], ["N", 0.1667, 0.6667, 0.2392], ["N", 0.3333, 1.0, 0.2392], ["N", 0.1667, 0.1667, 0.2392], ["N", 0.3333, 0.5, 0.2392], ["N", 0.5, 0.8333, 0.2392], ["N", 0.5, 0.3333, 0.2392], ["N", 0.6667, 0.6667, 0.2392], ["N", 0.8333, 1.0, 0.2392], ["N", 0.6667, 0.1667, 0.2392], ["N", 0.8333, 0.5, 0.2392], ["N", 0.0, 0.8333, 0.2392], ["N", 1.0, 0.3333, 0.2392], ["H", 0.3333, 1.0, 0.2614], ["H", 0.1667, 0.1667, 0.2614], ["H", 0.3333, 0.5, 0.2614], ["H", 0.5, 0.8333, 0.2614], ["H", 0.6667, 0.6667, 0.2614], ["H", 0.6667, 0.1667, 0.2614], ["H", 0.8333, 0.5, 0.2614], ["H", 0.0, 0.8333, 0.2614], ["H", 1.0, 0.3333, 0.2614], ["O", 0.8532, 0.4274, 0.9026], ["O", 0.2799, 0.8511, 0.7577], ["Zr", 0.8503, 0.2456, 0.7237], ["O", 0.7563, 0.7521, 0.8582], ["Zr", 0.7579, 0.0612, 0.8843], ["N", 0.6739, 0.2822, 0.7336], ["O", 0.3505, 0.1653, 0.9555], ["O", 0.8458, 0.6727, 0.647], ["O", 0.1365, 0.3307, 0.6497], ["O", 0.3182, 0.933, 0.8257], ["Zr", 0.9621, 0.9878, 0.7449], ["Zr", 0.6019, 0.153, 0.7706], ["O", 0.3081, 0.6146, 0.7709], ["N", 0.3451, 0.6821, 0.8341], ["Zr", 0.9948, 0.3823, 0.8756], ["O", 0.745, 0.1541, 0.6886], ["O", 0.8824, 0.5426, 0.7646], ["Zr", 0.2709, 0.0218, 0.7394], ["N", 0.992, 0.5, 0.6525], ["Nd", 0.596, 0.7653, 0.7588], ["O", 0.7808, 0.1329, 0.9626], ["O", 0.3216, 0.9257, 0.8908], ["Nd", 0.8717, 0.131, 0.8058], ["O", 0.7731, 0.5681, 0.8178], ["O", 0.9382, 0.9926, 0.8319], ["O", 0.995, 0.9921, 0.6533], ["Nd", 0.5073, 0.5991, 0.6818], ["O", 0.7785, 0.8449, 0.7226], ["N", 0.8387, 0.2092, 0.8542], ["Nd", 0.7661, 0.5363, 0.8703], ["O", 0.8187, 0.8896, 0.7796], ["Nd", 0.5257, 0.4325, 0.8041], ["Zr", 0.9721, 0.9165, 0.8714], ["O", 0.304, 0.3889, 0.7961], ["Nd", 0.0483, 0.8066, 0.6772], ["O", 0.5925, 0.5445, 0.7557], ["O", 0.9637, 0.7442, 0.8914], ["Zr", 0.5292, 0.7113, 0.8544], ["Nd", 0.3177, 0.5582, 0.9279], ["O", 0.2897, 0.2123, 0.728], ["Zr", 0.4995, 0.3673, 0.9326], ["O", 0.1928, 0.6925, 0.6976], ["Zr", 0.3806, 0.8328, 0.6779], ["O", 0.0959, 0.9362, 0.7667], ["O", 0.3198, 0.3539, 0.9112], ["Zr", 0.1525, 0.5014, 0.6762], ["O", 0.4821, 0.2661, 0.8897], ["O", 0.5156, 0.9935, 0.6506], ["O", 0.0099, 0.3729, 0.7972], ["Nd", 0.2173, 0.3573, 0.7481], ["O", 0.1187, 0.6431, 0.8017], ["O", 0.9613, 0.5173, 0.8491], ["O", 0.6324, 0.1107, 0.909], ["Zr", 0.9054, 0.4851, 0.8046], ["Nd", 0.5394, 0.1964, 0.6834], ["Nd", 0.1047, 0.6316, 0.7453], ["O", 0.9683, 0.9869, 0.96], ["O", 0.0477, 0.4184, 0.7216], ["Nd", 0.1826, 0.0448, 0.8102], ["O", 0.167, 0.3535, 0.9589], ["O", 0.6784, 0.3217, 0.6449], ["O", 0.5191, 0.7983, 0.7026], ["Zr", 0.2159, 0.4934, 0.8136], ["O", 0.9035, 0.5977, 0.7064], ["O", 0.4873, 0.4926, 0.8521], ["Nd", 0.485, 0.0905, 0.8605], ["O", 0.4075, 0.1335, 0.7736], ["Zr", 0.3449, 0.809, 0.7959], ["O", 0.8453, 0.6717, 0.9595], ["Nd", 0.0825, 0.1593, 0.9289], ["O", 0.5126, 0.6926, 0.8984], ["O", 0.2886, 0.4393, 0.6989], ["O", 0.6053, 0.6925, 0.8093], ["Zr", 0.807, 0.4996, 0.6671], ["Nd", 0.17, 0.7407, 0.858], ["O", 0.5459, 0.9413, 0.7842], ["O", 0.221, 0.8471, 0.6475], ["O", 0.1467, 0.5801, 0.8991], ["Nd", 0.3874, 0.9754, 0.9358], ["O", 0.373, 0.7451, 0.9596], ["Nd", 0.1802, 0.1889, 0.6817], ["O", 0.6533, 0.7856, 0.6488], ["Zr", 0.7156, 0.4898, 0.7319], ["O", 0.6033, 0.9257, 0.8578], ["O", 0.6626, 0.5289, 0.9118], ["O", 0.3832, 0.2172, 0.8347], ["Zr", 0.3326, 0.3069, 0.8688], ["O", 0.0894, 0.9629, 0.712], ["O", 0.8594, 0.9583, 0.9011], ["O", 0.6404, 0.3125, 0.9574], ["Zr", 0.8177, 0.7766, 0.8154], ["O", 0.0532, 0.1536, 0.7737], ["N", 0.3356, 0.6459, 0.6535], ["Zr", 0.7933, 0.2823, 0.9359], ["O", 0.9471, 0.45, 0.9606], ["O", 0.0276, 0.8283, 0.8352], ["Nd", 0.7085, 0.7295, 0.9309], ["O", 0.7019, 0.2867, 0.8021], ["O", 0.35, 0.19, 0.6517], ["Nd", 0.0089, 0.6462, 0.9316], ["O", 0.3644, 0.9895, 0.7036], ["O", 0.1761, 0.8388, 0.9579], ["O", 0.1487, 0.1031, 0.8789], ["N", 0.6252, 0.4575, 0.6916], ["O", 0.9697, 0.1352, 0.7139], ["N", 0.507, 0.5309, 0.9562], ["Nd", 0.7705, 0.9601, 0.6823], ["O", 0.1681, 0.3803, 0.8542], ["O", 0.7767, 0.1264, 0.7587], ["O", 0.9368, 0.241, 0.9103]]}, "definitions": "The barrier for holes is the channel's valence edge less the insulator's, and that for electrons is the insulator's conduction edge less the channel's. By our own rule, the glass's valence edge passes over one filled level for every 20 anions, which in oxides usually puts it 0.2 to 0.7 eV under the highest, and with nitrogen can put it further. Its conduction edge passes over up to as many empty levels that are spread over fewer than ten atoms.", "run_times": ["r²SCAN and HSE06 on the channel's crystal in our DFT code (4 atoms): 11 s on 16 vCPUs (Intel Xeon).", "melt, quench and vibrations of the glass with PET-MAD, 6 runs (96 atoms): 1,385 to 1,803 s each on 4 vCPUs (AMD EPYC).", "r²SCAN relaxation of the glass in our DFT code, 6 runs (96 atoms): 345 to 638 s each on 16 vCPUs (AMD EPYC, Intel Xeon).", "levels of the glass in our DFT code, once with HSE06 and twice with dielectric-dependent PBE0, 6 runs (96 atoms): 207 to 460 s each on 16 vCPUs (AMD EPYC, Intel Xeon).", "melt and quench of the insulator on the channel with PET-MAD, 10 runs (278 atoms): 1,035 to 2,094 s each on 16 vCPUs (AMD EPYC).", "r²SCAN relaxation of the stack in our DFT code, 10 runs (368 atoms): 467 to 1,259 s each on 16 vCPUs (AMD EPYC, Intel Xeon)."]}